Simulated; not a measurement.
{"material": "amorphous Nb₀.₈P₀.₂O₂.₅ on 4H-SiC", "family": "amorphous insulators on GaN and silicon carbide", "design": {"channel": "4H-SiC", "host": "Nb", "guest": "P", "share": 0.2, "nitrogen": 0}, "what": "one cell of amorphous Nb₀.₈P₀.₂O₂.₅", "formula": "Nb24O75P6", "method": "Quenched from the melt with the learned potential PET-MAD, which also gave the vibrations, and relaxed with its cell in r²SCAN (our DFT code). The gap with vibrations is from one snapshot, so its difference from the gap at rest is noisy. A gap is at Γ. It passes over one filled level for every 20 anions, and up to as many empty ones that are spread over fewer than ten atoms. The number of empty levels that are passed over is 0 in r²SCAN, 0 in HSE06, and in dielectric-dependent PBE0 0 at rest and 2 in the snapshot. So those four gaps may not all end on the same level. With no empty level passed over in each, and the same filled ones, the gaps would be 3.43, 4.50, 5.64 and 5.13 eV. Our DFT code is version 0.2.0, and VASP is version 6.6.1, in our patched build r10. PET-MAD gives forces in two ways, as the gradient of its energy and by a quicker direct prediction, which needn't agree with it. This cell was quenched with the gradient, and the glasses in the method's own check against measurements with the direct forces. The optical permittivity is from r²SCAN in VASP.", "check_against_measurements": {"summary": "Barriers for holes were compared with 18 photoemission values from three groups, mostly of simple oxides on GaN. A change of insulator within one group's values was 0.63 eV off, against 1.03 eV for predicting no change, but among the metal oxides alone it was hardly better than predicting no change. Barriers for electrons failed the same check (1.6 eV off, no better than no change), and oxynitrides, the interface's own dipole and the other properties are unchecked.", "properties": {"barrier for holes": {"bar": "missed, with an error in a change of 0.63 eV, where 0.5 was allowed and predicting no change gives 1.03", "least_change_taken_as_resolved": "0.65 eV"}}, "failed": {"barrier for electrons": "an error in a change of 1.63 eV, against a bar of 0.50 and 1.60 for predicting no change"}}, "known_limit": "Against 12 measured cases on GaN and SiC, ten of this method's conduction edges were within about 0.8 eV, as often high as low. MgO's was about 3 eV too low, and that of an oxide of Al and Ti 1.5 eV too high. So a change in the barrier for electrons between insulators was no better than predicting none.", "caveats": ["By our own rule, a cell is partly crystallised if its cations' strongest Bragg peak is over half a perfect crystal's. Glassy ones have 0.15 to 0.4 of it, and some lie between.", "The hybrid's gaps of these glasses can miss those of real films by about 2 eV either way. Silica's is 9.9 eV against a measured 8.9 (Afanas'ev and Stesmans, 2000), and MgO's barriers on GaN are 2.3 eV for holes and 0.1 for electrons, against a measured 1.2 and 2.8 (Supardan and colleagues, 2019)."], "quench_ps": 14.1, "partly_crystallised": false, "density_g_cm3": 3.331, "optical_permittivity_zz": 3.442, "gap_ev": {"r2scan": 3.433, "hse06": 4.5, "dielectric_dependent_pbe0": 5.637, "dielectric_dependent_pbe0_with_vibrations": 5.456}, "cations": {"Nb": {"anions_around": 5.333, "median_bond_angstrom": 1.963}, "P": {"anions_around": 4.0, "median_bond_angstrom": 1.535}}, "largest_force_left_ev_angstrom": 0.031, "structure_from_learned_potential": {"lattice_angstrom": [[12.192, 0.0, 0.0], [0.0, 12.192, 0.0], [0.0, 0.0, 12.192]], "sites_fractional": [["O", 0.9797, 0.6556, 0.233], ["O", 0.949, 0.3768, 0.8389], ["O", 0.0511, 0.8467, 0.2938], ["O", 0.4047, 0.3157, 0.9162], ["O", 0.6721, 0.9209, 0.696], ["O", 0.5342, 0.5536, 0.5739], ["O", 0.1081, 0.2928, 0.0289], ["O", 0.8962, 0.8577, 0.9611], ["Nb", 0.6296, 0.835, 0.8135], ["O", 0.2282, 0.4064, 0.5836], ["Nb", 0.2659, 0.2703, 0.5081], ["O", 0.6884, 0.9429, 0.9129], ["O", 0.1987, 0.9018, 0.4345], ["P", 0.059, 0.6353, 0.1367], ["O", 0.629, 0.911, 0.2634], ["O", 0.2714, 0.1829, 0.6301], ["Nb", 0.8245, 0.9893, 0.97], ["O", 0.8254, 0.0774, 0.8258], ["O", 0.6797, 0.944, 0.4765], ["O", 0.6086, 0.2583, 0.8917], ["Nb", 0.0376, 0.1651, 0.1147], ["Nb", 0.2576, 0.326, 0.9443], ["Nb", 0.3405, 0.8752, 0.7313], ["O", 0.6596, 0.382, 0.0487], ["O", 0.1041, 0.2681, 0.2375], ["O", 0.0389, 0.1558, 0.7826], ["Nb", 0.7631, 0.4666, 0.1401], ["O", 0.2653, 0.7799, 0.7998], ["O", 0.7242, 0.7375, 0.9126], ["O", 0.3983, 0.9907, 0.3727], ["Nb", 0.6565, 0.8211, 0.3836], ["O", 0.2048, 0.4731, 0.2892], ["O", 0.5079, 0.8128, 0.4406], ["O", 0.9444, 0.1128, 0.9874], ["O", 0.6745, 0.1585, 0.6328], ["O", 0.1289, 0.0608, 0.1258], ["Nb", 0.5152, 0.3752, 0.8123], ["O", 0.6441, 0.1808, 0.0802], ["O", 0.6246, 0.3479, 0.6898], ["Nb", 0.605, 0.0229, 0.587], ["O", 0.7115, 0.5156, 0.4465], ["O", 0.8153, 0.7875, 0.3488], ["O", 0.9363, 0.1484, 0.2356], ["O", 0.1284, 0.2436, 0.4539], ["Nb", 0.3925, 0.4953, 0.5581], ["Nb", 0.1937, 0.1482, 0.7709], ["Nb", 0.2271, 0.4758, 0.737], ["O", 0.6347, 0.6963, 0.7306], ["O", 0.8638, 0.3722, 0.161], ["O", 0.1194, 0.6636, 0.4099], ["P", 0.4493, 0.1078, 0.3741], ["O", 0.3337, 0.8176, 0.5843], ["Nb", 0.9515, 0.7277, 0.3742], ["P", 0.0788, 0.9121, 0.3985], ["O", 0.0849, 0.5378, 0.7334], ["O", 0.7606, 0.3275, 0.5398], ["O", 0.5217, 0.9782, 0.0705], ["O", 0.7637, 0.003, 0.1076], ["O", 0.2468, 0.1621, 0.9099], ["O", 0.0583, 0.5089, 0.1144], ["O", 0.3236, 0.7567, 0.3218], ["O", 0.4031, 0.3621, 0.4864], ["Nb", 0.674, 0.6151, 0.6094], ["Nb", 0.6095, 0.0371, 0.1594], ["O", 0.0146, 0.6922, 0.0355], ["O", 0.801, 0.5303, 0.6531], ["O", 0.1754, 0.6648, 0.1744], ["O", 0.5334, 0.1167, 0.4662], ["O", 0.9313, 0.3565, 0.3872], ["O", 0.7977, 0.2601, 0.9633], ["Nb", 0.1543, 0.3917, 0.1686], ["O", 0.7075, 0.7283, 0.5243], ["O", 0.5557, 0.4998, 0.8611], ["O", 0.2458, 0.0022, 0.7481], ["O", 0.794, 0.5706, 0.2677], ["O", 0.0555, 0.0341, 0.3912], ["O", 0.8889, 0.1547, 0.4729], ["O", 0.9654, 0.4143, 0.6028], ["P", 0.6835, 0.5561, 0.3289], ["O", 0.1978, 0.3144, 0.7841], ["O", 0.4713, 0.9881, 0.6333], ["Nb", 0.863, 0.6939, 0.9519], ["O", 0.3513, 0.1841, 0.3909], ["P", 0.6758, 0.2676, 0.9961], ["O", 0.0011, 0.8465, 0.4791], ["O", 0.4001, 0.4073, 0.7106], ["O", 0.2479, 0.4762, 0.8922], ["O", 0.3365, 0.5761, 0.4389], ["O", 0.2868, 0.3756, 0.0963], ["Nb", 0.9888, 0.1862, 0.38], ["Nb", 0.8705, 0.4453, 0.4866], ["P", 0.7178, 0.2767, 0.6451], ["Nb", 0.358, 0.8525, 0.4352], ["O", 0.813, 0.2705, 0.7279], ["Nb", 0.9399, 0.4871, 0.7419], ["O", 0.3071, 0.584, 0.668], ["O", 0.5091, 0.121, 0.2639], ["O", 0.9198, 0.5953, 0.4546], ["O", 0.4799, 0.8535, 0.817], ["O", 0.6322, 0.4668, 0.2556], ["Nb", 0.2327, 0.6261, 0.3311], ["O", 0.6191, 0.6628, 0.3318], ["Nb", 0.9011, 0.2035, 0.8483], ["O", 0.9052, 0.6224, 0.8271], ["O", 0.8164, 0.5788, 0.0426]]}, "structure_after_r2scan": {"lattice_angstrom": [[12.123, 0.047, 0.16], [0.047, 11.949, 0.304], [0.16, 0.304, 12.452]], "sites_fractional": [["O", 0.9825, 0.676, 0.2207], ["O", 0.9584, 0.3671, 0.834], ["O", 0.0635, 0.8556, 0.2958], ["O", 0.3922, 0.299, 0.9078], ["O", 0.6753, 0.9246, 0.6986], ["O", 0.5343, 0.5541, 0.5723], ["O", 0.1006, 0.2949, 0.0301], ["O", 0.8954, 0.8552, 0.9592], ["Nb", 0.6305, 0.8296, 0.8108], ["O", 0.228, 0.4083, 0.5778], ["Nb", 0.2607, 0.271, 0.5076], ["O", 0.6815, 0.9277, 0.9178], ["O", 0.2017, 0.8944, 0.4429], ["P", 0.0653, 0.6415, 0.1319], ["O", 0.6273, 0.918, 0.2689], ["O", 0.2611, 0.1771, 0.6275], ["Nb", 0.8138, 0.9849, 0.9684], ["O", 0.8127, 0.0825, 0.8354], ["O", 0.6708, 0.9465, 0.4787], ["O", 0.6067, 0.2747, 0.9031], ["Nb", 0.0234, 0.1685, 0.1191], ["Nb", 0.2437, 0.3173, 0.939], ["Nb", 0.3398, 0.8645, 0.7338], ["O", 0.6627, 0.3998, 0.051], ["O", 0.1017, 0.2657, 0.2364], ["O", 0.0315, 0.1465, 0.7812], ["Nb", 0.7697, 0.4658, 0.1465], ["O", 0.263, 0.7638, 0.8], ["O", 0.7368, 0.7276, 0.8974], ["O", 0.4063, 0.9925, 0.3915], ["Nb", 0.6612, 0.824, 0.3862], ["O", 0.2276, 0.4689, 0.2769], ["O", 0.5099, 0.7975, 0.4401], ["O", 0.9381, 0.115, 0.9895], ["O", 0.6613, 0.1679, 0.6475], ["O", 0.1156, 0.0621, 0.1287], ["Nb", 0.5037, 0.3768, 0.815], ["O", 0.6442, 0.1959, 0.0892], ["O", 0.6247, 0.3646, 0.6969], ["Nb", 0.6052, 0.0309, 0.5879], ["O", 0.7149, 0.5153, 0.4482], ["O", 0.8188, 0.7946, 0.345], ["O", 0.9303, 0.1471, 0.2467], ["O", 0.1248, 0.2486, 0.4522], ["Nb", 0.3944, 0.492, 0.5515], ["Nb", 0.1868, 0.1408, 0.772], ["Nb", 0.2284, 0.4747, 0.729], ["O", 0.6328, 0.6917, 0.728], ["O", 0.8651, 0.3601, 0.1581], ["O", 0.1229, 0.6535, 0.3913], ["P", 0.4504, 0.115, 0.3807], ["O", 0.3396, 0.8143, 0.5889], ["Nb", 0.9567, 0.7305, 0.366], ["P", 0.0851, 0.9112, 0.4019], ["O", 0.0842, 0.5372, 0.7133], ["O", 0.7604, 0.3285, 0.5476], ["O", 0.5166, 0.9929, 0.0788], ["O", 0.7554, 0.0029, 0.1039], ["O", 0.2275, 0.1519, 0.9116], ["O", 0.0604, 0.5107, 0.1274], ["O", 0.327, 0.7643, 0.3192], ["O", 0.4074, 0.3557, 0.49], ["Nb", 0.6727, 0.6121, 0.6107], ["Nb", 0.6059, 0.0467, 0.1636], ["O", 0.0286, 0.6904, 0.0242], ["O", 0.8053, 0.5314, 0.6525], ["O", 0.1825, 0.6686, 0.1666], ["O", 0.5333, 0.131, 0.4687], ["O", 0.9295, 0.3569, 0.386], ["O", 0.797, 0.2726, 0.9643], ["Nb", 0.1632, 0.3905, 0.1694], ["O", 0.7115, 0.728, 0.5235], ["O", 0.5237, 0.5055, 0.8631], ["O", 0.2462, 0.9941, 0.7552], ["O", 0.8066, 0.5629, 0.271], ["O", 0.0622, 0.0357, 0.3983], ["O", 0.8859, 0.1495, 0.4773], ["O", 0.9674, 0.4081, 0.5995], ["P", 0.6925, 0.5554, 0.3307], ["O", 0.1953, 0.3085, 0.7787], ["O", 0.474, 0.9877, 0.6339], ["Nb", 0.8743, 0.6899, 0.9451], ["O", 0.347, 0.1873, 0.3908], ["P", 0.676, 0.284, 0.0015], ["O", 0.0022, 0.838, 0.4754], ["O", 0.3947, 0.402, 0.7058], ["O", 0.2371, 0.4722, 0.8816], ["O", 0.3413, 0.5749, 0.4315], ["O", 0.286, 0.3675, 0.0823], ["Nb", 0.9859, 0.1867, 0.3836], ["Nb", 0.8736, 0.444, 0.4871], ["P", 0.7138, 0.2842, 0.6556], ["Nb", 0.363, 0.846, 0.4399], ["O", 0.8085, 0.2763, 0.7349], ["Nb", 0.9417, 0.4835, 0.7348], ["O", 0.3079, 0.5856, 0.6566], ["O", 0.508, 0.1282, 0.2703], ["O", 0.9234, 0.5972, 0.4505], ["O", 0.4787, 0.8464, 0.8154], ["O", 0.6386, 0.4673, 0.263], ["Nb", 0.244, 0.6277, 0.3178], ["O", 0.6318, 0.6668, 0.3271], ["Nb", 0.9007, 0.2054, 0.8552], ["O", 0.9172, 0.6114, 0.8269], ["O", 0.8264, 0.5824, 0.0491]]}, "run_times": ["r²SCAN and HSE06 on the channel's crystal in our DFT code (8 atoms): 8 s on 16 vCPUs (Intel Xeon).", "melt and quench of the insulator on the channel with PET-MAD, 10 runs (271 atoms): 1,289 to 2,453 s each on 16 vCPUs (AMD EPYC).", "r²SCAN relaxation of the stack in our DFT code, 10 runs (367 atoms): 304 to 1,024 s each on 16 vCPUs (AMD EPYC, Intel Xeon).", "melt, quench and vibrations of the glass with PET-MAD, on its energy's gradient, 6 runs (105 atoms): 2,734 to 3,630 s each on 4 vCPUs (AMD EPYC).", "r²SCAN relaxation of the glass in our DFT code, 6 runs (105 atoms): 144 to 563 s each on 16 vCPUs (AMD EPYC, Intel Xeon).", "levels of the glass in our DFT code, once with HSE06 and twice with dielectric-dependent PBE0, 6 runs (105 atoms): 278 to 946 s each on 16 vCPUs (AMD EPYC, Intel Xeon)."]}